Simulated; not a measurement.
{"material": "amorphous Sn₇₄Ga₂₆ oxide", "family": "amorphous oxide semiconductors", "design": {"base": "Sn", "second": "Ga", "second_percent": 26, "third": null, "third_percent": 0, "fourth": null, "fourth_percent": 0}, "nominal_atomic_percent": {"Ga": 9.06, "O": 65.16, "Sn": 25.78}, "method": "One cell of this glass, which learned potentials quenched from the melt and DFT then relaxed. One cell's values scatter about the glass's. Springs kept the hot anions from pairing. So fast a quench leaves more disorder than a real glass has, and the composition may really crystallise or unmix. VASP then calculated the cells in r²SCAN+rVV10 at one k-point, without spin. A cell counts as relaxed if no force is over 0.15 eV/Å. A learned potential proposes how the ions follow a strain or a field, and directions in which it slides are pinned. That can leave one cell's modulus a fifth too high. The moduli are Voigt's averages, an upper bound. Neighbours are counted within 1.32 times the cation's usual distance to its three nearest anions, and their means are over the cations. The mean bond length averages each kind of bond's median. The formation energy is from the elements' crystals and molecules, whose runs had their own cutoff and k-meshes, with no correction. The electrons' responses are plain r²SCAN's. ε∞ is from our DFT code, by perturbation theory on a 3×3×3 mesh, with the cells as VASP had relaxed them. The ions' part of κ is VASP's, with Born charges from a finite field at one k-point. The spectrum is VASP's, of independent electrons on a 3×3×3 mesh, with the empty bands raised by HSE06's shift. Tauc's line is fitted where α is 30,000 to 200,000 per cm, and no gap is given where it ends well below the cells' lowest transitions. The index is at 633 nm, from our DFT code's ε∞, with that spectrum's dispersion.", "check_against_measurements": {"summary": "Against measurements on dense films and bulk glasses of oxides and oxynitrides, this method's mean error, and its root-mean-square error in a change, were: density 1% low and 5% (45 cases); Young's modulus 18% low and 21% (29 cases); index 1% high and 3% (34 cases); dielectric constant κ 3% low and 37% (76 cases); Tauc gap 13% low and 23% (31 cases, and 1 with no value). Over amorphous materials of all sorts, they were 1% high and 2% for 50 bond lengths, and 1% high and 13% for 53 coordination numbers. No formation energy or thermal conductivity was compared. Those cases had ε∞ from VASP's finite field at one k-point, so the index and κ with our DFT code's ε∞ haven't been compared with measurements.", "properties": {"density": {"bar": "met", "least_change_taken_as_resolved": "12%"}, "Young's modulus": {"bar": "missed, with an error in a change of 21% (23% among films), against a bar of 11% and 64% for predicting no change", "least_change_taken_as_resolved": "26%"}, "refractive index": {"bar": "missed, with an error in a change of 4.1% among films, against a bar of 3.5% and 19% for predicting no change", "least_change_taken_as_resolved": "7%"}, "dielectric constant κ": {"bar": "missed, with an error in a change of 37% (45% among films), against a bar of 15% and 90% for predicting no change", "least_change_taken_as_resolved": "57%"}, "mean bond length": {"bar": "missed, with an error in a change of 2.7% among films, against a bar of 2% and 22% for predicting no change", "least_change_taken_as_resolved": "4%"}, "mean coordination number": {"bar": "missed, with an error in a change of 13% (15% among films), against a bar of 10% and 69% for predicting no change", "least_change_taken_as_resolved": "17%"}}}, "atoms_in_the_cell": {"Ga": 10, "O": 67, "Sn": 26}, "density_g_per_cm3": 6.441, "youngs_modulus_gpa": 127.823, "mean_coordination": 5.806, "mean_bond_length_angstrom": 2.045, "formation_energy_ev_per_atom": -1.801, "static_dielectric_constant": 14.705, "refractive_index": 2.117, "bulk_modulus_gpa": 107.172, "shear_modulus_gpa": 49.117, "electronic_dielectric_constant": 4.273, "hse06_gap_between_levels_at_gamma_ev": 2.41, "failures": [], "structure_from_the_learned_potential": {"cubic_cell_side_angstrom": 10.8, "positions_angstrom": {"Ga": [[0.559, 8.805, 9.846], [8.941, 10.354, 0.059], [4.938, 5.353, 5.427], [7.513, 3.586, 2.525], [8.287, 9.93, 3.387], [1.474, 5.029, 4.999], [10.075, 1.443, 2.295], [10.496, 2.654, 4.806], [7.363, 7.906, 5.828], [9.336, 3.205, 10.608]], "O": [[3.171, 2.425, 10.294], [8.528, 1.356, 9.896], [4.627, 3.885, 6.494], [5.799, 3.098, 9.434], [0.347, 7.032, 10.355], [5.383, 0.24, 8.718], [1.752, 9.076, 5.378], [7.998, 5.332, 2.771], [9.966, 9.59, 4.262], [9.067, 1.303, 5.264], [7.048, 10.536, 0.33], [8.677, 3.64, 8.907], [5.383, 6.075, 3.797], [2.396, 6.729, 1.266], [5.402, 1.641, 1.121], [8.985, 2.668, 3.142], [4.029, 10.083, 3.052], [2.35, 0.182, 8.89], [0.891, 8.546, 7.96], [9.18, 8.256, 6.642], [6.995, 8.981, 2.408], [3.196, 4.993, 4.337], [7.043, 0.631, 3.311], [2.829, 2.466, 7.615], [4.851, 7.326, 1.695], [7.104, 5.843, 8.971], [10.798, 4.391, 4.023], [6.61, 8.484, 7.491], [2.338, 4.256, 1.638], [4.032, 6.691, 6.507], [10.347, 7.126, 2.546], [9.223, 5.663, 5.95], [2.662, 0.625, 5.446], [1.247, 5.435, 6.865], [10.164, 3.163, 6.658], [3.606, 2.166, 3.494], [10.066, 4.898, 0.29], [6.324, 3.351, 3.897], [7.543, 3.026, 6.705], [6.548, 6.037, 6.444], [4.622, 5.373, 9.331], [7.988, 7.394, 4.178], [9.217, 8.643, 10.133], [2.835, 7.589, 3.564], [7.316, 6.47, 0.589], [7.564, 9.835, 5.29], [7.577, 3.468, 0.651], [4.445, 9.959, 0.559], [0.467, 6.824, 4.992], [0.206, 2.331, 8.99], [7.986, 0.255, 7.508], [5.456, 1.19, 5.829], [2.311, 8.965, 10.517], [0.016, 10.541, 10.319], [4.729, 7.975, 9.5], [9.311, 10.63, 1.89], [5.453, 8.861, 5.203], [9.585, 6.064, 8.43], [4.962, 4.443, 1.361], [1.523, 9.636, 2.426], [10.655, 2.254, 0.747], [3.755, 9.526, 7.189], [2.31, 1.161, 1.408], [1.954, 4.544, 9.293], [0.543, 1.403, 3.641], [1.641, 3.179, 5.555], [0.008, 0.358, 7.056]], "Sn": [[1.074, 3.575, 7.638], [0.671, 8.341, 3.666], [2.356, 0.505, 3.362], [3.617, 8.289, 5.319], [6.723, 7.003, 2.565], [5.919, 10.265, 6.782], [9.491, 5.948, 3.946], [5.437, 6.893, 8.082], [6.447, 1.326, 10.118], [3.901, 9.726, 9.415], [8.087, 4.887, 7.388], [9.061, 1.925, 7.864], [1.291, 5.389, 0.232], [3.204, 8.653, 1.542], [1.331, 1.276, 10.37], [3.706, 5.784, 2.522], [6.251, 4.854, 10.579], [9.343, 10.193, 6.142], [1.81, 10.302, 7.035], [7.163, 1.931, 4.946], [3.689, 2.714, 1.455], [9.12, 6.656, 10.325], [3.594, 2.414, 5.587], [10.677, 6.972, 7.007], [3.892, 3.607, 8.813], [5.75, 10.579, 1.994]]}}, "structure_relaxed_by_dft": {"cubic_cell_side_angstrom": 10.777, "positions_angstrom": {"Ga": [[0.556, 8.792, 9.811], [8.916, 10.333, 0.053], [4.946, 5.333, 5.418], [7.455, 3.567, 2.52], [8.266, 9.895, 3.389], [1.482, 5.025, 4.98], [10.047, 1.438, 2.297], [10.481, 2.654, 4.801], [7.338, 7.88, 5.808], [9.315, 3.192, 10.589]], "O": [[3.173, 2.437, 10.275], [8.516, 1.35, 9.881], [4.611, 3.877, 6.517], [5.786, 3.095, 9.407], [0.352, 7.01, 10.303], [5.37, 0.256, 8.704], [1.758, 9.061, 5.352], [7.954, 5.314, 2.77], [9.964, 9.567, 4.259], [9.057, 1.301, 5.273], [7.021, 10.505, 0.326], [8.653, 3.625, 8.885], [5.37, 6.095, 3.794], [2.382, 6.712, 1.26], [5.396, 1.652, 1.129], [8.945, 2.664, 3.149], [4.02, 10.041, 3.069], [2.346, 0.187, 8.872], [0.886, 8.541, 7.923], [9.159, 8.233, 6.628], [6.961, 8.967, 2.405], [3.214, 4.956, 4.333], [7.022, 0.643, 3.305], [2.815, 2.451, 7.601], [4.836, 7.313, 1.673], [7.084, 5.818, 8.946], [0.008, 4.381, 3.987], [6.599, 8.472, 7.491], [2.328, 4.244, 1.645], [4.023, 6.679, 6.499], [10.332, 7.097, 2.51], [9.2, 5.642, 5.915], [2.65, 0.627, 5.444], [1.258, 5.435, 6.854], [10.135, 3.18, 6.651], [3.598, 2.153, 3.492], [10.037, 4.89, 0.297], [6.275, 3.357, 3.92], [7.519, 3.015, 6.688], [6.542, 6.026, 6.424], [4.599, 5.372, 9.321], [7.993, 7.401, 4.145], [9.185, 8.623, 10.1], [2.821, 7.543, 3.559], [7.306, 6.458, 0.583], [7.553, 9.826, 5.276], [7.548, 3.452, 0.644], [4.413, 9.968, 0.563], [0.469, 6.81, 4.972], [0.207, 2.331, 8.976], [7.967, 0.248, 7.504], [5.437, 1.184, 5.823], [2.314, 8.927, 10.474], [0.017, 10.523, 10.299], [4.746, 7.967, 9.503], [9.286, 10.599, 1.89], [5.464, 8.833, 5.19], [9.558, 6.048, 8.4], [4.962, 4.441, 1.373], [1.519, 9.606, 2.4], [10.644, 2.259, 0.758], [3.76, 9.505, 7.179], [2.312, 1.147, 1.407], [1.946, 4.546, 9.275], [0.542, 1.384, 3.644], [1.635, 3.17, 5.547], [0.01, 0.366, 7.057]], "Sn": [[1.072, 3.577, 7.628], [0.673, 8.315, 3.641], [2.351, 0.487, 3.362], [3.625, 8.269, 5.292], [6.705, 6.996, 2.549], [5.913, 10.247, 6.786], [9.468, 5.927, 3.917], [5.428, 6.885, 8.072], [6.438, 1.33, 10.101], [3.898, 9.707, 9.393], [8.078, 4.866, 7.362], [9.06, 1.909, 7.845], [1.281, 5.377, 0.236], [3.196, 8.627, 1.522], [1.335, 1.277, 10.352], [3.699, 5.775, 2.52], [6.232, 4.844, 10.555], [9.33, 10.167, 6.134], [1.815, 10.285, 7.017], [7.146, 1.926, 4.941], [3.679, 2.706, 1.463], [9.101, 6.641, 10.297], [3.591, 2.412, 5.573], [10.66, 6.956, 6.986], [3.89, 3.604, 8.777], [5.731, 10.565, 1.995]]}}, "run_times": ["r²SCAN response to a field in our DFT code, 4 runs (98 to 103 atoms): 25 to 29 s each on one H100."]}